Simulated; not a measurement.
{"formula": "HfTiAl2", "space_group": "P4/mmm", "property": "magnetic ground state among collinear orders", "method": {"name": "r²SCAN", "program": "dft", "known_error": "On metals with no moment on V to Ni or in an f shell in our tests, it told rightly whether a magnet has a net moment or is an antiferromagnet in 4 of 7, gave moments to 7 of 18 that have no magnetic order, and made weak magnets' moments several times too large. Its competing phases and elements may have used any of our builds. Put on one zero, their energies agreed within 0.13 meV per atom in nine of ten, but about one magnetic run in fifty ended in another state."}, "notes": ["The moments are spins alone, and a site's is that within a sphere whose radius is about 0.4 of its atom's shortest bond.", "The values with spin–orbit coupling rest on a further run, with no atom moved and the spins started along c. All the others leave it out."], "caution": "Some of these results are doubtful; see the notes after them.", "values": {"magnetic_order": "antiferromagnetic", "kind_of_order_is_decided_in_this_method": true, "net_moment_μB_per_formula_unit": 0.0, "site_moments_μB": {"Ti": [0.65, -0.65]}, "with_spin_orbit": {"sizes_of_spin_moments_μB": {"Ti": 0.68}}, "without_it_on_the_same_k_points": {"sizes_of_spin_moments_μB": {"Ti": 0.68}}, "list_of_orders": [{"order": "the ground state's order (spins opposed in half of the Ti–Ti pairs at 4.10 Å and all at 4.14 Å)", "energy_meV_per_magnetic_atom": -6.0}, {"order": "spins opposed in half of the Ti–Ti pairs at 4.10 Å and none at 4.14 Å (0.4 μB on Ti)", "energy_meV_per_magnetic_atom": -3.6}, {"order": "no moments", "energy_meV_per_magnetic_atom": 0}]}, "structure": {"cell": {"a": 4.091, "c": 4.162}, "sites": [["Hf", "1a", 0, 0, 0], ["Ti", "1c", 0.5, 0.5, 0], ["Al", "2e", 0, 0.5, 0.5]], "relaxed_in": "r²SCAN", "starting_structure": "a calculated one from the Alexandria database"}, "ground_state": {"method": "r²SCAN", "program": "dft", "energy_above_hull_meV_per_atom": 54}, "notes_on_the_results": {"notes": ["By their coarse meshes of k-points, the list's energies can be several meV off.", "Spins are opposed in half of the Ti–Ti pairs at 4.09 Å and in all at 4.16 Å. The spins form alternating (101) layers, 2.9 Å apart. Only some starts reach its moments, and DFT often gives such a metal moments that the real one lacks, so this one's may not be real.", "This is the lowest state found from nine collinear starts. The list's distances and energies, per Ti, are from rougher runs with fewer k-points, on the structure relaxed from parallel spins. With the two compared states relaxed and with the full k-points, this state lies 11.2 meV per Ti below the state without moments.", "In its magnetic order, a distortion strains the crystal by up to 0.3%, which is averaged out in the structure that is given."]}}